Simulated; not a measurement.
{"formula": "Bi2Pd3O8", "space_group": "C2/m", "property": "effective masses", "method": {"name": "r²SCAN without spin–orbit coupling or phonons, as the bare bands' conductivity masses, averaged over each edge's carriers at 300 K", "program": "The DFT code and BoltzTraP2 26.3.1", "known_error": "We have no test on magnets, whose masses depend strongly on the functional."}, "notes": ["A carrier's mass is the harmonic mean over directions.", "The distance to the next band is the least at one k-point, among the states within 0.1 eV of the edge.", "Spin–orbit coupling on its heavy atoms can change the masses markedly.", "The moments are held in their order, which a real crystal may have lost at 300 K. Another order, even of nearly the same energy, can halve or double a heavy mass.", "The remaining notes are on the crystal's structure and ground state.", "r²SCAN can choose the wrong magnetic order, or give one to a crystal that really has none."], "caution": "Some of these results are doubtful; see the notes after them.", "structure": {"cell": {"a": 11.359, "b": 6.097, "c": 5.574, "beta": 111.67}, "sites": [["Bi", "4i", 0.2842, 0, 0.843], ["Pd", "2a", 0, 0, 0], ["Pd", "4h", 0, 0.2518, 0.5], ["O", "4i", 0.0965, 0, 0.4199], ["O", "4i", 0.4051, 0, 0.5766], ["O", "8j", 0.1201, 0.2318, 0.8714]], "relaxed_in": "r²SCAN", "starting_structure": "a calculated one from the Alexandria database"}, "values": {"electron_mass_mₑ": 1.0, "electron_masses_by_direction_mₑ": {"at 11° from the normal to the ab plane": 0.63, "at 11° from a": 1.2, "along b": 1.6}, "electron_density_of_states_mass_mₑ": 1.1, "effective_density_of_conduction_states_at_300_K_per_cm3": 2.7e+19, "distance_to_the_next_conduction_band_of_its_spin_eV": 0.25, "hole_mass_mₑ": 1.2, "hole_masses_by_direction_mₑ": {"at 21° from [101]": 0.61, "at 18° from [10−1]": 1.5, "along b": 3.9}, "hole_density_of_states_mass_mₑ": 1.4, "effective_density_of_valence_states_at_300_K_per_cm3": 4.2e+19, "distance_to_the_next_valence_band_of_its_spin_eV": 0.37}, "ground_state": {"method": "r²SCAN", "program": "dft", "energy_above_hull_meV_per_atom": 110, "magnetic_order": "antiferromagnetic"}, "notes_on_the_results": {"notes": ["The gap of these bands, 0.30 eV, is well under HSE06's, 1.19, but HSE06 can overstate the gaps of such compounds, so either may be the nearer.", "The real crystal may be a metal, without these band edges.", "The magnetic cell is twice as large as the crystal's primitive cell. That folds the bands, so the next band can be the same one, brought from another wavevector.", "The remaining notes are on the crystal's structure and ground state.", "The ground state's band edges weren't searched for again with spin–orbit coupling, so its gap with that may be too wide.", "Without a U, the gap in r²SCAN of a compound with moments on an open d shell can be several times too narrow."]}, "run_times": {"this_property": ["r²SCAN single point with band energies, 5 runs (26 atoms, 108 k-points, spin-polarised): from 31 s (bands at 48 k-points) to 98 s (bands at 290 k-points) on 16 vCPUs (AMD EPYC), summing to 6.3 min.", "BoltzTraP2, band interpolation and Boltzmann transport (26 atoms, 10 bands, 559 irreducible k-points): 4 s on 4 vCPUs (AMD EPYC).", "Together these used 1.7 vCPU-hours."]}}